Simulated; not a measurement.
{"formula": "HfRuRhGe", "space_group": "I-4m2", "property": "relaxed structure and formation energy", "method": {"name": "r²SCAN", "program": "dft", "known_error": "On alloys and other crystals with few anions or none in our tests, it missed measured formation enthalpies by 0.05 eV per atom and volumes by 1.5% on average. Its competing phases and elements may have used any of our builds. Put on one zero, their energies agreed within 0.13 meV per atom in nine of ten, but about one magnetic run in fifty ended in another state."}, "notes": ["A learned potential took the relaxation's first steps, and DFT finished it. No distortion of lower symmetry was looked for, except any that an order of spins or orbitals brings, so the crystal may be unstable against one.", "The values with spin–orbit coupling rest on a further run, with no atom moved. All the others leave it out.", "The hull is built from a list of measured and predicted phases of these elements, in the same method. Most of those were relaxed by a learned potential and then loosely by DFT, which in a few left the potential's cell as it was.", "In our tests the cohesive energies of 22 transition metals missed by 0.4 eV per atom on average, and a compound carries its elements' errors in proportion.", "The states at the Fermi level are averaged over about 0.1 eV.", "Our list of phases has no other structure of this formula, so none was compared."], "values": {"formation_energy_eV_per_atom": -0.711, "energy_above_hull_meV_per_atom": 91, "cohesive_energy_eV_per_atom": 6.21, "band_gap_eV": 0.0, "states_at_fermi_level_per_eV_per_atom": 0.25, "unenhanced_sommerfeld_coefficient_mJ_per_K2_per_mol_of_atoms": 0.59, "density_g_per_cm3": 12.41, "volume_Å3_per_atom": 15.22, "magnetic_order": "none", "formation_energy_with_spin_orbit_eV_per_atom": -0.712, "band_gap_with_spin_orbit_eV": 0.0, "states_at_fermi_level_with_spin_orbit_per_eV_per_atom": 0.25, "dimensions_of_bonding": 3, "is_polar": false, "nearest_neighbours_Å": {"Hf–Rh": 2.72, "Hf–Ru": 2.72, "Ru–Ge": 2.72}, "neighbours": {"Hf": "4 Ru at 2.72 Å, 4 Rh at 2.72 Å and 4 Ge at 2.97 Å [cuboctahedron]", "Ru": "4 Hf at 2.72 Å, 4 Ge at 2.72 Å and 4 Rh at 2.97 Å [cuboctahedron]", "Rh": "4 Hf at 2.72 Å, 4 Ge at 2.72 Å and 4 Ru at 2.97 Å [cuboctahedron]", "Ge": "4 Ru at 2.72 Å, 4 Rh at 2.72 Å and 4 Hf at 2.97 Å [cuboctahedron]"}, "lowest_mixture_of_other_formulas": [{"formula": "Ru2HfGe", "space_group": "Fm-3m", "share_of_atoms": 0.471, "formation_energy_eV_per_atom": -0.694, "structure_is_from": "the Materials Project"}, {"formula": "Hf4Rh7Ge6", "space_group": "Im-3m", "share_of_atoms": 0.25, "formation_energy_eV_per_atom": -0.866, "structure_is_by_analogy": true}, {"formula": "Hf2Rh5Ge", "space_group": "Pbam", "share_of_atoms": 0.235, "formation_energy_eV_per_atom": -0.948, "structure_is_from": "Alexandria"}, {"formula": "HfRuGe", "space_group": "Ima2", "share_of_atoms": 0.044, "formation_energy_eV_per_atom": -0.815, "structure_is_by_analogy": true}], "energy_above_that_mixture_meV_per_atom": 91}, "structure": {"cell": {"a": 4.202, "c": 6.897}, "sites": [["Hf", "2a", 0, 0, 0], ["Ru", "2c", 0, 0.5, 0.25], ["Rh", "2d", 0, 0.5, 0.75], ["Ge", "2b", 0, 0, 0.5]], "relaxed_in": "r²SCAN", "before_relaxation": {"source": "a calculated one from the Alexandria database", "space_group": "I-4m2", "cell": {"a": 4.23, "c": 6.951}, "sites": [["Hf", "2a", 0, 0, 0], ["Ru", "2c", 0, 0.5, 0.25], ["Rh", "2d", 0, 0.5, 0.75], ["Ge", "2b", 0, 0, 0.5]]}}, "notes_on_the_results": {"notes": ["The formation energy is relative to hcp Hf, hcp Ru, fcc Rh and diamond Ge.", "No lower state came from starting with parallel or opposed spins. The first, coarse run had moments, which died in the relaxation."]}, "run_times": {"relaxation_and_ground_state": ["The learned potential PET-MAD, first guess at the structure, which DFT may not use (4 atoms): 22 s on 4 vCPUs (Intel Xeon).", "r²SCAN single point, 8 runs: from 11 s (4 atoms, 144 k-points, spin-polarised) to 41 s (8 atoms, 300 k-points, spin-polarised, light settings) on 4 vCPUs (Intel Xeon), summing to 2.8 min.", "r²SCAN relaxation, 2 runs (4 atoms, 600 k-points, spin-polarised, 6 steps): 26 to 38 s each on 4 vCPUs.", "r²SCAN relaxation (4 atoms, 3,456 k-points, 4 steps): 15 s on 16 vCPUs (AMD EPYC).", "r²SCAN single point with band energies (4 atoms, 800 k-points, bands at 301 k-points): 20 s on 4 vCPUs (AMD EPYC).", "r²SCAN single point with density of states (4 atoms, 14×14×14 k-mesh): 30 s on 4 vCPUs (Intel Xeon).", "r²SCAN+SOC single point with density of states (4 atoms, 14×14×14 k-mesh): 21 s on 16 vCPUs (Intel Xeon).", "Together these used 30 vCPU-minutes."]}}